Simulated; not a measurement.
{"formula": "CsH2AsO4", "space_group": "Fdd2", "property": "large polarons", "method": {"name": "r²SCAN, by Fröhlich's model and Feynman's solution of it, from the band masses, the Born charges and the vibrations at Γ", "program": "dft", "known_error": "In our tests on six simple semiconductors and halides, the electrons' coupling lay within 20% of the value that follows from measurements in five (listed by Devreese, arXiv:cond-mat/0004497) and was half of it in CuCl (whose measured phonon we took from memory), and holes, edges of d or f bands and compounds of Pb, Bi or Po weren't tested."}, "notes": ["Spin–orbit coupling is left out. Where an edge is made of the levels of As, other than s levels, it can change that carrier's mass severalfold, and the other values change with the mass.", "Masses are in electron masses, at the polar phonons' energy from each band edge, and α is the Fröhlich coupling. The model leaves out short-range forces, which can trap a carrier whatever its α.", "The remaining notes are on the crystal's structure and ground state.", "The gap in r²SCAN is typically 20 to 30% too narrow, by our tests."], "caution": "Some of these results are doubtful; see the notes after them.", "values": {"electron_frohlich_coupling": 3.56, "electron_polaron_binding_meV": 168, "electron_polaron_mass_m_e": 1.1, "hole_frohlich_coupling": 14.5, "hole_polaron_binding_meV": null, "hole_polaron_mass_m_e": null, "mean_longitudinal_polar_phonon_meV": 45}, "structure": {"cell": {"a": 11.192, "b": 11.605, "c": 7.887}, "sites": [["Cs", "8a", 0, 0, 0], ["H", "16b", 0.0716, 0.2091, 0.634], ["As", "8a", 0, 0, 0.5195], ["O", "16b", 0.0269, 0.3812, 0.1305], ["O", "16b", 0.1191, 0.0266, 0.3842]], "relaxed_in": "r²SCAN", "starting_structure": "a measured one, of the deuterated compound, from the Crystallography Open Database"}, "ground_state": {"method": "r²SCAN", "program": "dft", "energy_above_hull_meV_per_atom": 0, "magnetic_order": "none"}, "notes_on_the_results": {"notes": ["ε∞ is 2.41 and ε₀ is 6.08, and 1/ε∞ − 1/ε₀, as a mean over directions, is 0.249. The longitudinal polar modes that screen most lie between 12 and 323 meV. One mean stands for them only roughly.", "Electrons, at Γ: the conductivity mass is 0.51, and α uses ⟨√m⟩² = 0.51. Summed over the polar modes, α is 3.56, and with a mean phonon of 45 meV the length √(ħ/2mω) is 12.9 Å. The polaron is bound by 168 meV, and its mass is 1.1.", "Holes, at Γ: the conductivity mass is 8.0, and α uses ⟨√m⟩² = 8.5. Summed over the polar modes, α is 14.49, and with a mean phonon of 45 meV the length √(ħ/2mω) is 3.2 Å. The polaron is bound by 1140 meV, and its mass is 7700. The polaron's binding and mass count as no value, since so strongly coupled a carrier may well trap itself and hop, which a large polaron's model doesn't describe."]}, "run_times": {"this_property": ["r²SCAN DFPT Γ-point phonons, permittivity and Born charges with their ground state (16 atoms, 32 k-points, further k-points of its own for the field's response): 19 s on 16 vCPUs (AMD EPYC).", "r²SCAN single point with band energies (16 atoms, 32 k-points, bands at 56 k-points): 10 s on 16 vCPUs (AMD EPYC).", "Together these used 7.7 vCPU-minutes."]}}